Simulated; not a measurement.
{"formula": "WPt6Au", "space_group": "P4/mmm", "property": "Bader charges", "method": {"name": "r²SCAN, with Bader's analysis of the density", "program": "our DFT code", "known_error": "In our tests on over 100 crystals, our DFT code's and VASP's mean charges of an element differed by 0.01 e in the median, and by about 0.3 e at most, in perchlorates, where our DFT code's match a calculation with all the electrons."}, "notes": ["Sites are numbered by element in the order of the structure's list, and are given only where an element's atoms differ by 0.05 e or more.", "A Bader charge is not an oxidation state: in a salt it's usually smaller, and in an alloy it also counts how the atoms share the space.", "Our own script averages the atoms' charges, and gives any maximum of the density on a bond between two like atoms of a non-metal or metalloid to those atoms.", "Electrons between the atoms, as in an electride, count as an atom's unless the density has a maximum there.", "The values leave out spin–orbit coupling."], "structure": {"cell": {"a": 3.977, "c": 7.857}, "sites": [["W", "1a", 0, 0, 0], ["Pt", "1c", 0.5, 0.5, 0], ["Pt", "1d", 0.5, 0.5, 0.5], ["Pt", "4i", 0, 0.5, 0.2367], ["Au", "1b", 0, 0, 0.5]], "relaxed_in": "r²SCAN", "starting_structure": "a calculated one from the Alexandria database"}, "values": {"mean_charges_e": {"W": 1.5, "Pt": -0.24, "Au": -0.03}, "charges_of_unlike_sites_e": {"Pt1": -0.34, "Pt2": -0.09, "Pt3": -0.26}, "mean_basin_volumes_Å3": {"W": 12.2, "Pt": 16.0, "Au": 16.2}}, "ground_state": {"method": "r²SCAN", "program": "our DFT code", "energy_above_hull_meV_per_atom": 28, "magnetic_order": "none"}, "run_times": {"this_property": ["Our DFT code, r²SCAN single point with Bader charges (8 atoms, 810 k-points): 30 s on 4 vCPUs (AMD EPYC)."]}}